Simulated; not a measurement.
{"formula": "Rb2Cu2ThS4", "space_group": "C2/m", "property": "refractive index and optical absorption", "method": {"name": "r²SCAN by independent particles, moved to HSE06's gap, without excitons, local fields, phonons or spin–orbit coupling", "program": "dft", "known_error": "In our tests on 54 crystals with direct gaps over 1.2 eV, it missed the refractive index measured below the gap by 3% on average, while Abbe numbers were about a quarter too high, and absorption near the edge was often only half the measured."}, "notes": ["The onsets share the error of HSE06's gap. In our tests on 80 compounds of Cu or Ag, HSE06 missed the measured gap by 0.35 eV on average, and was usually too narrow.", "The remaining notes are on the crystal's structure and ground state.", "r²SCAN puts Cu's and Ag's filled d levels too high, so such a compound's gap is typically 0.6 to 1.1 eV too narrow, and can close."], "caution": "Some of these results are doubtful; see the notes after them.", "structure": {"cell": {"a": 14.662, "b": 4.051, "c": 7.853, "beta": 109.49}, "sites": [["Rb", "4i", 0.1388, 0, 0.5643], ["Cu", "4i", 0.3201, 0, 0.0143], ["Th", "2a", 0, 0, 0], ["S", "4i", 0.2002, 0, 0.1607], ["S", "4i", 0.4764, 0, 0.2294]], "relaxed_in": "r²SCAN", "starting_structure": "a calculated one from the Alexandria database"}, "values": {"refractive_index_at_long_wavelengths": 2.31, "electronic_permittivity": 5.32, "refractive_index_at_589_nm": 2.47, "refractive_index_at_589_nm_by_polarisation": {"perpendicular to the ab plane": 2.29, "along b": 2.5, "along a": 2.61}, "birefringence_at_long_wavelengths": 0.231, "birefringence_at_589_nm": 0.324, "abbe_number": null, "onset_of_direct_absorption_at_1_per_μm_eV": 2.39, "onset_above_band_gap_eV": 0.41, "onset_of_direct_absorption_at_10_per_μm_eV": 3.54, "direct_absorption_at_589_nm_per_μm": 0.25, "efficiency_of_an_ideal_solar_cell_0.5_μm_thick_by_direct_absorption_percent": 12.0}, "ground_state": {"method": "r²SCAN", "program": "dft", "energy_above_hull_meV_per_atom": 5, "magnetic_order": "none"}, "notes_on_the_results": {"notes": ["Every transition is moved up by 0.67 eV, which makes the least direct gap 1.98 eV, as in HSE06. That is also its band gap.", "The transition across r²SCAN's least direct gap, at Γ, is weak: its Kane energy 2|p|²/m is 0.06 eV, as a mean over polarisations. The first transition at that point whose mean Kane energy is 1 eV or more lies 2.54 eV higher.", "Direct absorption that is under 1 per μm, but can still matter in a thick piece, begins at the least direct gap of 1.98 eV.", "Some polarisation reaches 1 per μm at 2.32 eV, and at 2.90 eV all of them do, a spread of 0.58 eV. The first polarisation lies perpendicular to the bc plane and the last along b, 90° apart. In between, the strongest absorption falls back to 1.8 per μm, at 2.90 eV.", "Up to 9 eV, the mean ε₂, smoothed by 0.1 eV, has peaks of 5.6 at 4.3 eV, 6.7 at 7.0 eV and 6.2 at 8.1 eV.", "Light of 589 nm lies above the direct gap, so the index there is the real part of a complex one, which we haven't tested and which can change fast with the wavelength. The mean index rises by 0.1302 from 656 to 486 nm, for an Abbe number of 11.3, which doesn't count, since the crystal absorbs at or near those wavelengths.", "Sunlight (AM1.5G) offers 15.0 mA/cm² above the band gap of 1.98 eV, of which a film 500 nm thick on a mirror, with no reflection at its front, absorbs 7.8. With only the radiative loss of a perfect absorber with that gap, a film's efficiency would be 12.0%."]}, "run_times": {"this_property": ["HSE06 single point with band energies (9 atoms, 80 k-points, bands at 2 k-points): 38 s on 16 vCPUs (Intel Xeon).", "r²SCAN single point with independent-particle optics (9 atoms, 80 k-points, 99 bands, k·p interpolation between the k-points): 45 s on 4 vCPUs (Intel Xeon).", "r²SCAN single point with independent-particle optics (9 atoms, 80 k-points, 1 k-point for the optics, 26 empty bands): 26 s on 4 vCPUs (Intel Xeon).", "Together these used 15 vCPU-minutes."]}}